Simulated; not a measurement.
{"material": "Cu(111) on YF₃(111) (β-YF₃ structure)", "family": "metal films on oxides and halides", "design": {"metal": "Cu(111)", "substrate": "YF3(111)"}, "interface": "Cu(111) on YF₃(111) (β-YF₃ structure)", "metal_structure": "fcc", "model": "A clean film on a clean face, at 0 K. It is strained to a common cell with at least six of its atoms to a layer, and never to a smaller one or a multiple of that, even where the two lattices match, so it usually meets the face at many different sites. The work of adhesion is the work to part them, or twice the metal's surface energy if that is less. The contact angle follows from it by the Young–Dupré equation.", "method": "r²SCAN+rVV10 with PAW at 450 eV, in the DFT code. The learned potential PET-MAD searched for the face's reconstruction and the film's placing, and DFT relaxed the lowest that it found, with the ceramic's lower half held and the film's outer layers rigid. There is no dipole correction. Each material's crystal and surface energy, and an insulator's band edges, were calculated once beforehand, and aren't among this design's timed runs.", "check_against_measurements": {"summary": "The work of adhesion was compared with published wetting, mostly read at second hand (Harding 1970, Ogino 1973, Li 1992, Gladkikh 2015, and others). Nearly all is of liquid drops, whose works were divided by 0.78, the median ratio of the liquids' measured tensions to the calculated surface energies. On 46 pairs, changes were 0.73 J/m² off, against 0.84 for predicting none, but changes of substrate alone were no better than predicting none, and Fe, Co and Ni on silica came out about 1 J/m² too low. So the least change is supported only for a change of metal. A single contact angle, fitted to all pairs, does better, at 0.60. Pairs that reacted in the laboratory were left out, though some are allowed here, such as Ti on MgO. The angle was not scored, and the height and the barrier are unchecked. Three pairs that were found later, on Y₂O₃ and BaTiO₃, were missed by 0.4 to 0.6 J/m², and leave those figures nearly as they are. Only 16 of the listed crystals were compared, so the rest are unchecked, as are films of Sb, Bi and compounds.", "properties": {"work of adhesion": {"bar": "missed, with an error in a change of 0.73 J/m² where at most 0.45 was allowed, and 73% of signs right where 80% were needed", "least_change_taken_as_resolved": "0.8 J/m²"}}, "failed": {"a work of adhesion's change between two substrates": "an error in a change of 0.68 J/m², against a bar of 0.45 and 0.60 for predicting no change"}}, "work_of_adhesion_J_per_m2": 0.54, "work_to_part_J_per_m2": 0.54, "work_to_part_before_sides_relax_J_per_m2": 0.66, "work_to_part_by_PET_MAD_J_per_m2": 0.36, "given_back_as_sides_relax_J_per_m2": {"film": 0.02, "ceramic": 0.1}, "contact_angle_degrees": 135, "metal_surface_energy_J_per_m2": 1.85, "ceramic_surface_energy_mean_of_both_faces_J_per_m2": 0.97, "first_layer_above_highest_ceramic_atom_angstrom": 1.99, "first_layer_to_nearest_ceramic_atom": {"Cu–F": {"least_angstrom": 2.1, "mean_angstrom": 2.8, "film_atoms": 21, "film_atoms_near_the_least": 5, "near_means_within_angstrom": 0.35}, "Cu–Y": {"least_angstrom": 3.02, "mean_angstrom": 3.7, "film_atoms": 21, "film_atoms_near_the_least": 3, "near_means_within_angstrom": 0.35}}, "in_the_top_angstrom_of_a_cell_of_the_bare_face": "4 F", "area_angstrom2": 119.0, "film_principal_strains": [0.0514, -0.0179], "angle_as_laid_between_film_shortest_in_plane_bond_and_face_shortest_repeat_degrees": 0.0, "k_mesh": [4, 2, 1], "electron_barrier_with_HSE06_edges_eV": 4.27, "ceramic_HSE06_gap_on_its_mesh_eV": 10.32, "barrier_range_over_the_middle_atoms_eV": 0.6, "barrier_definition": "The bulk's HSE06 conduction edge, lined up on the electrostatic potential at the slab's middle atoms, less the slab's r²SCAN+rVV10 Fermi level. The range is the span of those atoms' line-ups. That span is between single sites of a thin, relaxed slab, and isn't the mean's error. In 173 test designs the innermost atoms alone moved the mean by at most about 0.25 eV.", "bulk_HSE06_and_r2SCAN_edges_seconds_on_16_CPUs": 31, "crystals": ["YF₃ is indexed in Pnma, with a = 6.364 Å, b = 6.838 Å, c = 4.347 Å, as DFT relaxed it. It started from the Crystallography Open Database's entry 4124705, which PET-MAD relaxed first."], "structure_relaxed_by_PET_MAD": {"cell_angstrom": [[7.707, 0.0, 0.0], [-2.804, 15.446, 0.0], [0.0, 0.0, 28.409]], "elements": ["F", "F", "F", "F", "F", "F", "F", "F", "Y", "Y", "F", "F", "F", "F", "Y", "Y", "Y", "Y", "F", "F", "F", "F", "Y", "Y", "F", "F", "F", "F", "F", "F", "F", "F", "F", "F", "F", "F", "F", "F", "F", "F", "Y", "Y", "F", "F", "F", "F", "Y", "Y", "Y", "Y", "F", "F", "F", "F", "Y", "Y", "F", "F", "F", "F", "F", "F", "F", "F", "F", "F", "F", "F", "F", "F", "F", "F", "Y", "Y", "F", "F", "F", "F", "Y", "Y", "Y", "Y", "F", "F", "F", "F", "Y", "Y", "F", "F", "F", "F", "F", "F", "F", "F", "Cu", "Cu", "Cu", "Cu", "Cu", "Cu", "Cu", "Cu", "Cu", "Cu", "Cu", "Cu", "Cu", "Cu", "Cu", "Cu", "Cu", "Cu", "Cu", "Cu", "Cu", "Cu", "Cu", "Cu", "Cu", "Cu", "Cu", "Cu", "Cu", "Cu", "Cu", "Cu", "Cu", "Cu", "Cu", "Cu", "Cu", "Cu", "Cu", "Cu", "Cu", "Cu", "Cu", "Cu", "Cu", "Cu", "Cu", "Cu", "Cu", "Cu", "Cu", "Cu", "Cu", "Cu", "Cu", "Cu", "Cu", "Cu", "Cu", "Cu", "Cu", "Cu", "Cu", "Cu", "Cu", "Cu", "Cu", "Cu", "Cu", "Cu", "Cu", "Cu", "Cu", "Cu", "Cu", "Cu", "Cu", "Cu", "Cu", "Cu", "Cu", "Cu", "Cu", "Cu"], "positions_angstrom": [[-0.987, 6.795, 5.5], [1.465, 14.518, 5.5], [1.054, 1.328, 5.818], [3.506, 9.052, 5.818], [6.737, 3.662, 6.091], [1.482, 11.386, 6.091], [4.523, 5.338, 6.112], [-0.733, 13.062, 6.112], [4.762, 7.451, 6.529], [-0.494, 15.174, 6.529], [2.615, 3.462, 6.693], [5.067, 11.185, 6.693], [4.141, 1.261, 6.56], [-1.115, 8.984, 6.56], [0.454, 7.324, 7.004], [2.905, 15.047, 7.004], [4.776, 3.373, 7.166], [-0.479, 11.096, 7.166], [6.476, 1.601, 7.388], [1.22, 9.324, 7.388], [2.681, 6.955, 7.369], [-2.574, 14.678, 7.369], [0.62, 2.959, 7.475], [3.072, 10.682, 7.475], [0.86, 5.274, 7.773], [3.312, 12.997, 7.773], [6.22, 6.739, 8.098], [0.965, 14.462, 8.098], [2.011, 1.221, 8.188], [4.463, 8.944, 8.188], [6.459, 3.982, 8.595], [1.204, 11.705, 8.595], [4.11, 4.926, 8.676], [-1.146, 12.649, 8.676], [0.817, 7.484, 9.17], [3.269, 15.207, 9.17], [4.42, 2.166, 9.217], [-0.836, 9.89, 9.217], [1.962, 3.548, 9.325], [4.414, 11.272, 9.325], [2.243, 5.787, 9.659], [4.695, 13.51, 9.659], [0.08, 1.859, 9.786], [2.531, 9.582, 9.786], [4.093, 7.111, 9.885], [-1.162, 14.834, 9.885], [5.788, 5.578, 10.058], [0.533, 13.301, 10.058], [2.261, 1.568, 10.381], [4.717, 9.29, 10.389], [-1.277, 7.76, 10.624], [1.168, 15.479, 10.618], [0.288, 5.277, 10.714], [2.741, 13.003, 10.704], [5.819, 1.395, 10.783], [0.572, 9.128, 10.78], [6.093, 3.601, 11.153], [0.859, 11.323, 11.165], [3.654, 4.971, 11.298], [-1.572, 12.683, 11.28], [1.937, 7.364, 11.349], [4.421, 15.103, 11.322], [3.953, 2.252, 11.809], [-1.287, 9.972, 11.818], [1.614, 3.158, 11.943], [4.07, 10.872, 11.954], [6.057, 5.9, 12.319], [0.811, 13.619, 12.316], [1.856, 0.399, 12.372], [4.296, 8.113, 12.389], [7.187, 1.883, 12.692], [1.924, 9.604, 12.728], [-0.254, 4.151, 12.941], [2.226, 11.901, 12.95], [5.365, 0.205, 13.089], [0.092, 7.904, 13.173], [1.627, 5.469, 13.166], [4.105, 13.231, 13.069], [3.327, 3.826, 13.318], [-1.903, 11.574, 13.311], [2.281, 7.541, 13.516], [4.759, 15.28, 13.488], [3.947, 5.974, 13.98], [-1.303, 13.718, 13.971], [5.465, 3.692, 13.821], [0.235, 11.448, 13.845], [5.781, 7.44, 13.963], [0.557, 15.184, 13.932], [3.568, 1.9, 14.394], [-1.743, 9.622, 14.399], [1.21, 3.412, 14.532], [3.797, 11.298, 14.54], [-0.643, 5.671, 14.62], [1.891, 13.481, 14.595], [1.386, 0.646, 14.824], [3.784, 8.352, 14.859], [4.528, 20.764, 16.727], [5.688, 18.549, 16.672], [7.129, 20.758, 16.802], [5.316, 14.058, 16.82], [6.768, 16.286, 16.829], [8.273, 18.542, 16.826], [1.955, 20.714, 16.821], [6.512, 11.907, 16.848], [7.909, 14.093, 16.903], [1.639, 16.294, 16.838], [3.106, 18.498, 16.801], [6.215, 7.481, 16.943], [7.659, 9.673, 16.799], [9.03, 11.882, 16.827], [2.78, 14.111, 16.705], [4.153, 16.261, 16.804], [8.769, 7.488, 16.79], [10.158, 9.677, 16.832], [3.929, 11.855, 16.698], [3.63, 7.472, 16.817], [5.143, 9.688, 16.788], [3.292, 19.984, 18.802], [4.445, 17.779, 18.766], [5.828, 19.965, 18.768], [4.068, 13.33, 18.784], [5.524, 15.555, 18.833], [6.964, 17.774, 18.793], [8.403, 19.968, 18.836], [5.215, 11.145, 18.803], [6.647, 13.353, 18.861], [8.092, 15.584, 18.844], [1.857, 17.776, 18.838], [4.916, 6.728, 18.854], [6.388, 8.967, 18.854], [7.81, 11.151, 18.838], [9.252, 13.357, 18.834], [2.958, 15.54, 18.831], [7.53, 6.713, 18.853], [8.944, 8.938, 18.837], [2.682, 11.158, 18.799], [10.083, 6.741, 18.826], [3.825, 8.955, 18.81], [2.017, 19.234, 20.853], [3.151, 17.027, 20.853], [4.586, 19.234, 20.853], [2.851, 12.614, 20.853], [4.286, 14.821, 20.853], [5.72, 17.027, 20.853], [7.155, 19.234, 20.853], [3.986, 10.407, 20.853], [5.42, 12.614, 20.853], [6.855, 14.821, 20.853], [8.289, 17.027, 20.853], [3.686, 5.994, 20.853], [5.12, 8.201, 20.853], [6.555, 10.407, 20.853], [7.989, 12.614, 20.853], [9.424, 14.821, 20.853], [6.255, 5.994, 20.853], [7.689, 8.201, 20.853], [9.124, 10.407, 20.853], [8.824, 5.994, 20.853], [10.258, 8.201, 20.853], [4.686, 20.705, 22.909], [5.82, 18.498, 22.909], [7.255, 20.705, 22.909], [5.52, 14.085, 22.909], [6.955, 16.292, 22.909], [8.389, 18.498, 22.909], [2.116, 20.705, 22.909], [6.655, 11.878, 22.909], [8.089, 14.085, 22.909], [1.817, 16.292, 22.909], [3.251, 18.498, 22.909], [6.355, 7.465, 22.909], [7.789, 9.672, 22.909], [9.224, 11.878, 22.909], [2.951, 14.085, 22.909], [4.386, 16.292, 22.909], [8.924, 7.465, 22.909], [10.358, 9.672, 22.909], [4.086, 11.878, 22.909], [3.786, 7.465, 22.909], [5.22, 9.672, 22.909]]}, "structure_relaxed_by_DFT": {"cell_angstrom": [[7.707, 0.0, 0.0], [-2.804, 15.446, 0.0], [0.0, 0.0, 28.409]], "elements": ["F", "F", "F", "F", "F", "F", "F", "F", "Y", "Y", "F", "F", "F", "F", "Y", "Y", "Y", "Y", "F", "F", "F", "F", "Y", "Y", "F", "F", "F", "F", "F", "F", "F", "F", "F", "F", "F", "F", "F", "F", "F", "F", "Y", "Y", "F", "F", "F", "F", "Y", "Y", "Y", "Y", "F", "F", "F", "F", "Y", "Y", "F", "F", "F", "F", "F", "F", "F", "F", "F", "F", "F", "F", "F", "F", "F", "F", "Y", "Y", "F", "F", "F", "F", "Y", "Y", "Y", "Y", "F", "F", "F", "F", "Y", "Y", "F", "F", "F", "F", "F", "F", "F", "F", "Cu", "Cu", "Cu", "Cu", "Cu", "Cu", "Cu", "Cu", "Cu", "Cu", "Cu", "Cu", "Cu", "Cu", "Cu", "Cu", "Cu", "Cu", "Cu", "Cu", "Cu", "Cu", "Cu", "Cu", "Cu", "Cu", "Cu", "Cu", "Cu", "Cu", "Cu", "Cu", "Cu", "Cu", "Cu", "Cu", "Cu", "Cu", "Cu", "Cu", "Cu", "Cu", "Cu", "Cu", "Cu", "Cu", "Cu", "Cu", "Cu", "Cu", "Cu", "Cu", "Cu", "Cu", "Cu", "Cu", "Cu", "Cu", "Cu", "Cu", "Cu", "Cu", "Cu", "Cu", "Cu", "Cu", "Cu", "Cu", "Cu", "Cu", "Cu", "Cu", "Cu", "Cu", "Cu", "Cu", "Cu", "Cu", "Cu", "Cu", "Cu", "Cu", "Cu", "Cu"], "positions_angstrom": [[-0.987, 6.795, 5.5], [1.465, 14.518, 5.5], [1.054, 1.328, 5.818], [3.506, 9.052, 5.818], [6.737, 3.662, 6.091], [1.482, 11.386, 6.091], [4.523, 5.338, 6.112], [-0.733, 13.062, 6.112], [4.762, 7.451, 6.529], [-0.494, 15.174, 6.529], [2.615, 3.462, 6.693], [5.067, 11.185, 6.693], [4.141, 1.261, 6.56], [-1.115, 8.984, 6.56], [0.454, 7.324, 7.004], [2.905, 15.047, 7.004], [4.776, 3.373, 7.166], [-0.479, 11.096, 7.166], [6.476, 1.601, 7.388], [1.22, 9.324, 7.388], [2.681, 6.955, 7.369], [-2.574, 14.678, 7.369], [0.62, 2.959, 7.475], [3.072, 10.682, 7.475], [0.86, 5.274, 7.773], [3.312, 12.997, 7.773], [6.22, 6.739, 8.098], [0.965, 14.462, 8.098], [2.011, 1.221, 8.188], [4.463, 8.944, 8.188], [6.459, 3.982, 8.595], [1.204, 11.705, 8.595], [4.11, 4.926, 8.676], [-1.146, 12.649, 8.676], [0.817, 7.484, 9.17], [3.269, 15.207, 9.17], [4.42, 2.166, 9.217], [-0.836, 9.89, 9.217], [1.962, 3.548, 9.325], [4.414, 11.272, 9.325], [2.243, 5.787, 9.659], [4.695, 13.51, 9.659], [0.08, 1.859, 9.786], [2.531, 9.582, 9.786], [4.093, 7.111, 9.885], [-1.162, 14.834, 9.885], [5.788, 5.578, 10.058], [0.533, 13.301, 10.058], [2.266, 1.567, 10.386], [4.72, 9.29, 10.391], [-1.282, 7.757, 10.59], [1.167, 15.478, 10.585], [0.286, 5.288, 10.665], [2.737, 13.012, 10.662], [5.821, 1.38, 10.812], [0.568, 9.11, 10.813], [6.113, 3.591, 11.13], [0.872, 11.313, 11.136], [3.663, 4.955, 11.259], [-1.58, 12.671, 11.248], [1.972, 7.366, 11.315], [4.437, 15.101, 11.31], [3.952, 2.26, 11.775], [-1.294, 9.988, 11.773], [1.612, 3.164, 11.903], [4.062, 10.88, 11.914], [6.071, 5.896, 12.277], [0.806, 13.616, 12.269], [1.859, 0.412, 12.335], [4.31, 8.131, 12.349], [7.195, 1.876, 12.686], [1.938, 9.596, 12.706], [-0.24, 4.152, 12.928], [2.226, 11.896, 12.934], [5.361, 0.208, 12.999], [0.104, 7.911, 13.044], [1.637, 5.482, 13.084], [4.104, 13.234, 13.028], [3.322, 3.821, 13.307], [-1.92, 11.565, 13.297], [2.303, 7.533, 13.489], [4.754, 15.278, 13.497], [3.96, 5.973, 13.899], [-1.303, 13.719, 13.907], [5.469, 3.701, 13.762], [0.224, 11.444, 13.768], [5.805, 7.434, 13.926], [0.557, 15.173, 13.902], [3.591, 1.874, 14.312], [-1.727, 9.595, 14.291], [1.261, 3.437, 14.458], [3.787, 11.27, 14.471], [-0.6, 5.697, 14.556], [1.894, 13.489, 14.522], [1.407, 0.644, 14.779], [3.815, 8.32, 14.816], [4.518, 20.746, 16.732], [5.675, 18.531, 16.706], [7.117, 20.74, 16.804], [5.324, 14.054, 16.818], [6.777, 16.276, 16.817], [8.261, 18.528, 16.832], [1.945, 20.7, 16.815], [6.504, 11.901, 16.844], [7.911, 14.084, 16.888], [1.646, 16.281, 16.823], [3.097, 18.491, 16.78], [6.203, 7.477, 16.924], [7.634, 9.673, 16.804], [9.034, 11.873, 16.822], [2.788, 14.1, 16.732], [4.161, 16.258, 16.808], [8.762, 7.484, 16.8], [10.154, 9.669, 16.829], [3.927, 11.862, 16.715], [3.623, 7.451, 16.808], [5.115, 9.689, 16.809], [3.29, 19.977, 18.787], [4.429, 17.769, 18.768], [5.83, 19.964, 18.771], [4.077, 13.331, 18.789], [5.528, 15.555, 18.819], [6.963, 17.767, 18.786], [8.404, 19.968, 18.825], [5.223, 11.144, 18.802], [6.655, 13.353, 18.844], [8.096, 15.576, 18.827], [1.853, 17.766, 18.818], [4.921, 6.723, 18.835], [6.384, 8.955, 18.845], [7.807, 11.145, 18.825], [9.254, 13.354, 18.817], [2.96, 15.541, 18.827], [7.523, 6.712, 18.835], [8.942, 8.937, 18.83], [2.682, 11.152, 18.788], [10.079, 6.739, 18.815], [3.814, 8.943, 18.801], [2.013, 19.244, 20.834], [3.148, 17.037, 20.834], [4.582, 19.244, 20.834], [2.848, 12.624, 20.834], [4.282, 14.83, 20.834], [5.717, 17.037, 20.834], [7.151, 19.244, 20.834], [3.982, 10.417, 20.834], [5.417, 12.624, 20.834], [6.851, 14.83, 20.834], [8.286, 17.037, 20.834], [3.682, 6.004, 20.834], [5.117, 8.21, 20.834], [6.551, 10.417, 20.834], [7.986, 12.624, 20.834], [9.42, 14.83, 20.834], [6.252, 6.004, 20.834], [7.686, 8.21, 20.834], [9.12, 10.417, 20.834], [8.82, 6.004, 20.834], [10.255, 8.21, 20.834], [4.682, 20.715, 22.89], [5.817, 18.508, 22.89], [7.251, 20.715, 22.89], [5.517, 14.095, 22.89], [6.951, 16.302, 22.89], [8.386, 18.508, 22.89], [2.113, 20.715, 22.89], [6.651, 11.888, 22.89], [8.086, 14.095, 22.89], [1.813, 16.302, 22.89], [3.248, 18.508, 22.89], [6.352, 7.475, 22.89], [7.786, 9.682, 22.89], [9.22, 11.888, 22.89], [2.948, 14.095, 22.89], [4.382, 16.302, 22.89], [8.92, 7.475, 22.89], [10.355, 9.682, 22.89], [4.082, 11.888, 22.89], [3.782, 7.475, 22.89], [5.217, 9.682, 22.89]]}, "run_times": ["search of a film's placings with PET-MAD (180 atoms): 111 s on 16 vCPUs (AMD EPYC).", "r²SCAN+rVV10 relaxation of a slab, 5 runs (84 to 180 atoms): 101 to 827 s each on 16 vCPUs (AMD EPYC, Intel Xeon).", "r²SCAN+rVV10 levels of a slab (180 atoms): 237 s on 16 vCPUs (AMD EPYC)."]}